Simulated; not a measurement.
{"formula": "Ba3Ca2Si2N6", "space_group": "C2/c", "property": "phonon spectrum", "method": {"name": "harmonic phonons by finite displacements in r²SCAN", "program": "The DFT code for the forces and phonopy 4.13 for the interpolation, with our own scripts for the force constants and sums", "known_error": "In our tests of r²SCAN on insulators without moments, the highest optical frequency at Γ, without any longitudinal shift, was typically 1.3% from the measured one (91 crystals) and the entropy at 298 K 1.2% (62), with nine in ten within about 6 and 4%, but one soft polar mode was 30% too low."}, "notes": ["The force constants are from frozen waves at 6 distinct wavevectors, on a superlattice that is at least 12 Å across.", "The LO–TO splitting is from Born charges and ε∞ found by perturbation theory with r²SCAN.", "The optical frequencies at Γ are without the shift of the longitudinal modes.", "The sums over the modes are given whether or not the crystal survives to each temperature, and leave out anharmonicity and thermal expansion.", "An instability between the calculated wavevectors could be missed, as could a weak one to a uniform strain.", "The Debye temperature is that of a Debye spectrum with the same mean frequency, and can lie far from the usual one, which rests on the sound waves.", "The dispersion's lines are in the reciprocal axes of the conventional cell, and run from Γ up to the wave that doubles the primitive cell. A point with * is interpolated, which is least sure for the lowest branches, and can make a real mode imaginary. At ζ = 0 the longitudinal modes have their shift for that direction.", "Wavevectors q are in the reciprocal axes of the conventional cell.", "The remaining notes are on the crystal's structure and ground state.", "The gap in r²SCAN is typically 20 to 30% too narrow, by our tests."], "structure": {"cell": {"a": 10.06, "b": 6.833, "c": 13.288, "beta": 101.51}, "sites": [["Ba", "4e", 0, 0.0964, 0.25], ["Ba", "8f", 0.0599, 0.2373, 0.9923], ["Ca", "8f", 0.152, 0.4406, 0.7174], ["Si", "8f", 0.221, 0.3511, 0.4205], ["N", "8f", 0.0637, 0.4535, 0.3707], ["N", "8f", 0.1671, 0.1036, 0.6613], ["N", "8f", 0.2126, 0.0908, 0.4461]], "relaxed_in": "r²SCAN", "starting_structure": "a calculated one from the Materials Project"}, "values": {"has_imaginary_modes": false, "highest_frequency_cm-1": 868, "optical_frequencies_at_gamma_cm-1": [53, 56, 58, 75, 80, 81, 86, 91, 98, 99, 101, 102, 108, 114, 122, 134, 142, 152, 155, 159, 167, 171, 175, 183, 185, 201, 202, 223, 225, 235, 238, 242, 257, 261, 267, 272, 274, 288, 301, 306, 307, 327, 342, 350, 361, 413, 414, 421, 422, 441, 446, 467, 469, 474, 483, 522, 525, 561, 574, 594, 596, 665, 671, 686, 712, 712, 716, 759, 776, 781, 783, 789, 812, 827, 828], "highest_longitudinal_frequency_at_gamma_cm-1": 868, "frequencies_at_zone_boundary_cm-1": {"q = (0, 0, 1/2)": [32, 32, 35, 35, 62, 62, 72, 72, 82, 82, 87, 87, 100, 100, 111, 111, 122, 122, 135, 135, 156, 156, 170, 170, 179, 179, 188, 188, 197, 197, 222, 222, 236, 236, 245, 245, 262, 262, 290, 290, 304, 304, 313, 313, 334, 334, 358, 358, 420, 420, 425, 425, 434, 434, 468, 468, 494, 494, 522, 522, 568, 568, 595, 595, 672, 672, 712, 712, 716, 716, 777, 777, 786, 786, 812, 812, 827, 827], "q = (1/2, 1/2, 1/2)": [48, 57, 70, 70, 73, 75, 80, 85, 85, 91, 99, 100, 103, 106, 111, 117, 119, 122, 128, 134, 139, 155, 157, 162, 172, 180, 180, 191, 191, 198, 219, 225, 226, 246, 248, 257, 261, 267, 277, 279, 283, 297, 299, 301, 322, 326, 346, 401, 410, 411, 421, 425, 430, 439, 459, 472, 472, 488, 526, 529, 567, 571, 585, 592, 679, 690, 697, 711, 714, 718, 759, 773, 781, 798, 799, 820, 826, 844], "q = (1/2, 1/2, 0)": [56, 64, 66, 70, 73, 76, 78, 80, 84, 89, 97, 99, 103, 106, 111, 116, 119, 122, 128, 135, 144, 148, 161, 167, 177, 187, 188, 189, 193, 197, 211, 213, 226, 234, 244, 258, 259, 265, 282, 284, 292, 296, 296, 309, 316, 327, 350, 400, 401, 413, 420, 428, 433, 436, 458, 460, 482, 494, 526, 527, 568, 569, 586, 588, 687, 687, 696, 708, 714, 718, 760, 767, 788, 796, 802, 810, 834, 841], "q = (1, 0, 0)": [56, 60, 61, 69, 70, 79, 84, 89, 92, 92, 95, 97, 98, 106, 107, 117, 119, 128, 134, 139, 143, 147, 155, 166, 175, 187, 192, 192, 204, 209, 230, 233, 238, 239, 245, 254, 255, 259, 270, 277, 279, 287, 292, 299, 338, 344, 350, 362, 384, 406, 419, 427, 427, 434, 461, 468, 473, 491, 538, 542, 565, 569, 589, 596, 666, 667, 692, 696, 715, 719, 758, 775, 776, 808, 817, 830, 841, 844], "q = (1, 0, 1/2)": [60, 60, 66, 66, 70, 70, 87, 87, 94, 94, 95, 95, 102, 102, 113, 113, 124, 124, 134, 134, 142, 142, 171, 171, 184, 184, 198, 198, 208, 208, 219, 219, 234, 234, 246, 246, 261, 261, 270, 270, 285, 285, 300, 300, 341, 341, 356, 356, 404, 404, 412, 412, 430, 430, 467, 467, 483, 483, 540, 540, 567, 567, 593, 593, 667, 667, 694, 694, 717, 717, 762, 762, 792, 792, 832, 832, 838, 838]}, "dispersion_cm-1": {"(ζ, 0, 0)": {"ζ = 0": [0, 0, 0, 53, 57, 58, 75, 80, 81, 86, 91, 98, 101, 102, 108, 113, 114, 122, 134, 145, 155, 158, 160, 167, 171, 175, 183, 185, 202, 223, 225, 234, 235, 238, 244, 257, 261, 267, 272, 274, 288, 306, 307, 323, 342, 350, 350, 361, 414, 415, 421, 422, 441, 446, 467, 469, 474, 483, 525, 533, 561, 574, 594, 596, 665, 671, 688, 712, 712, 716, 762, 776, 781, 789, 812, 827, 828, 864], "ζ = 1/2*": [40, 43, 60, 64, 76, 81, 83, 85, 85, 90, 92, 94, 95, 98, 113, 119, 119, 127, 132, 139, 145, 149, 159, 169, 170, 172, 189, 192, 202, 218, 224, 224, 230, 241, 244, 253, 260, 264, 277, 278, 287, 294, 306, 321, 329, 335, 359, 365, 397, 415, 420, 424, 435, 435, 461, 465, 480, 485, 535, 537, 566, 567, 593, 595, 666, 670, 692, 701, 714, 715, 760, 766, 781, 797, 822, 827, 836, 856], "ζ = 1": [56, 60, 61, 69, 70, 79, 84, 89, 92, 92, 95, 97, 98, 106, 107, 117, 119, 128, 134, 139, 143, 147, 155, 166, 175, 187, 192, 192, 204, 209, 230, 233, 238, 239, 245, 254, 255, 259, 270, 277, 279, 287, 292, 299, 338, 344, 350, 362, 384, 406, 419, 427, 427, 434, 461, 468, 473, 491, 538, 542, 565, 569, 589, 596, 666, 667, 692, 696, 715, 719, 758, 775, 776, 808, 817, 830, 841, 844]}, "(0, ζ, 0)": {"ζ = 0": [0, 0, 0, 54, 56, 58, 75, 80, 81, 86, 97, 98, 99, 101, 102, 108, 114, 122, 142, 142, 152, 155, 159, 167, 175, 180, 183, 188, 201, 202, 223, 225, 235, 242, 252, 257, 266, 272, 274, 279, 288, 301, 306, 327, 332, 342, 351, 361, 413, 414, 421, 441, 441, 446, 467, 469, 474, 487, 522, 525, 561, 574, 594, 596, 665, 686, 712, 712, 712, 732, 759, 776, 781, 783, 791, 827, 827, 828], "ζ = 1/2*": [46, 58, 63, 65, 70, 76, 79, 84, 87, 92, 97, 97, 101, 107, 110, 112, 115, 127, 128, 135, 145, 147, 158, 175, 176, 179, 191, 193, 199, 199, 216, 217, 230, 233, 243, 259, 264, 267, 271, 276, 286, 292, 297, 314, 317, 327, 368, 380, 401, 415, 419, 427, 437, 441, 454, 466, 479, 494, 523, 528, 565, 573, 584, 591, 679, 694, 700, 710, 716, 722, 758, 779, 782, 791, 801, 807, 826, 844], "ζ = 1": [56, 60, 61, 69, 70, 79, 84, 89, 92, 92, 95, 97, 98, 106, 107, 117, 119, 128, 134, 139, 143, 147, 155, 166, 175, 187, 192, 192, 204, 209, 230, 233, 238, 239, 245, 254, 255, 259, 270, 277, 279, 287, 292, 299, 338, 344, 350, 362, 384, 406, 419, 427, 427, 434, 461, 468, 473, 491, 538, 542, 565, 569, 589, 596, 666, 667, 692, 696, 715, 719, 758, 775, 776, 808, 817, 830, 841, 844]}, "(0, 0, ζ)": {"ζ = 0": [0, 0, 0, 53, 56, 58, 75, 80, 81, 86, 91, 98, 100, 101, 102, 108, 114, 122, 134, 145, 155, 158, 167, 171, 175, 180, 183, 185, 201, 202, 223, 225, 235, 238, 242, 257, 261, 267, 272, 288, 298, 306, 307, 319, 340, 342, 350, 361, 414, 420, 421, 422, 441, 446, 467, 469, 483, 494, 525, 527, 561, 574, 594, 596, 671, 674, 712, 712, 716, 716, 776, 781, 782, 789, 812, 812, 827, 828], "ζ = 1/4*": [16, 18, 34, 45, 51, 63, 73, 81, 83, 83, 89, 92, 99, 101, 105, 111, 117, 122, 133, 141, 155, 157, 171, 171, 173, 182, 185, 186, 198, 201, 222, 224, 233, 240, 244, 250, 259, 264, 283, 294, 296, 305, 308, 318, 336, 338, 354, 361, 417, 421, 422, 423, 438, 441, 467, 468, 487, 496, 524, 525, 564, 572, 594, 596, 671, 673, 712, 712, 716, 716, 776, 779, 784, 788, 812, 812, 827, 828], "ζ = 1/2": [32, 32, 35, 35, 62, 62, 72, 72, 82, 82, 87, 87, 100, 100, 111, 111, 122, 122, 135, 135, 156, 156, 170, 170, 179, 179, 188, 188, 197, 197, 222, 222, 236, 236, 245, 245, 262, 262, 290, 290, 304, 304, 313, 313, 334, 334, 358, 358, 420, 420, 425, 425, 434, 434, 468, 468, 494, 494, 522, 522, 568, 568, 595, 595, 672, 672, 712, 712, 716, 716, 777, 777, 786, 786, 812, 812, 827, 827]}}, "density_of_states": {"bin_width_cm-1": 50, "percent_of_modes": [1, 15, 11, 9, 8, 9, 5, 3, 7, 5, 3, 5, 0, 4, 4, 5, 5, 0]}, "mean_frequency_cm-1": 347, "mean_frequency_by_element_cm-1": {"Ba": 100, "Ca": 216, "Si": 492, "N": 466}, "debye_temperature_of_the_mean_frequency_K": 666, "widest_gap_cm-1": 69, "branch_groups": [{"branches": 54, "range_cm-1": [0, 446], "kinetic_energy_percent": {"N": 35, "Ba": 33, "Ca": 22}}, {"branches": 4, "range_cm-1": [454, 496], "kinetic_energy_percent": {"N": 65, "Si": 34}}, {"branches": 2, "range_cm-1": [521, 542], "kinetic_energy_percent": {"N": 77, "Si": 21}}, {"branches": 2, "range_cm-1": [561, 574], "kinetic_energy_percent": {"N": 59, "Si": 40}}, {"branches": 2, "range_cm-1": [584, 596], "kinetic_energy_percent": {"N": 93}}, {"branches": 6, "range_cm-1": [665, 732], "kinetic_energy_percent": {"N": 70, "Si": 29}}, {"branches": 8, "range_cm-1": [758, 868], "kinetic_energy_percent": {"N": 71, "Si": 29}}], "zero_point_energy_meV_per_atom": 64.6, "vibrational_free_energy_meV_per_atom": {"50 K": 64, "100 K": 62, "200 K": 50, "298 K": 30, "600 K": -66, "1000 K": -249}, "vibrational_entropy_J_per_K_mol_atoms": {"50 K": 2.3, "100 K": 7.0, "200 K": 15.7, "298 K": 22.7, "600 K": 37.6, "1000 K": 49.7}, "isochoric_heat_capacity_J_per_K_mol_atoms": {"50 K": 4.4, "100 K": 9.5, "200 K": 15.7, "298 K": 19.2, "600 K": 23.0, "1000 K": 24.2}, "isochoric_specific_heat_at_298_K_J_per_g_K": 0.394, "mean_on_site_force_constant_N_per_m": {"Ba": 100, "Ca": 125, "Si": 486, "N": 219}, "rms_displacement_along_one_axis_at_298_K_Å": {"Ba": 0.092, "Ca": 0.09, "Si": 0.071, "N": 0.092}, "rms_displacement_along_one_axis_at_0_K_Å": {"Ba": 0.038, "Ca": 0.048, "Si": 0.042, "N": 0.06}, "rms_displacement_by_axis_at_298_K_Å": {"Ba": {"a": 0.093, "b": 0.09, "c": 0.091}, "Ca": {"a": 0.086, "b": 0.089, "c": 0.097}, "Si": {"a": 0.07, "b": 0.073, "c": 0.071}, "N": {"a": 0.095, "b": 0.094, "c": 0.088}}}, "ground_state": {"method": "r²SCAN", "program": "dft", "energy_above_hull_meV_per_atom": 0, "magnetic_order": "none"}, "notes_on_the_results": {"notes": ["The zone's boundary is listed only where a wave doubles the cell. The softest mode there has 73% of its kinetic energy on Ba and 11% on Ca, and moves the atoms mostly along a. Ba moves furthest."]}, "run_times": {"this_property": ["r²SCAN single point, 179 runs: from 14 s (26 atoms, 72 k-points) to 80 s (52 atoms, 36 k-points) on 16 vCPUs (AMD EPYC), summing to 2.1 h.", "r²SCAN DFPT permittivity and Born charges with their ground state (26 atoms, 36 k-points, further k-points of its own for the field's response): 27 s on 16 vCPUs (AMD EPYC).", "phonopy, phonon spectrum and thermal properties from given force constants (26 atoms): 6 s on 4 vCPUs (AMD EPYC).", "phonopy, phonon density of states from given force constants (26 atoms): 3 s on 4 vCPUs (AMD EPYC).", "phonopy, phonon dispersion from given force constants (26 atoms): 1 s on 4 vCPUs (AMD EPYC).", "Together these used 34 vCPU-hours."]}}